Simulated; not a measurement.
{"formula": "Cs3RbAu2Sb2", "space_group": "Pm", "property": "relaxed structure and formation energy", "method": {"name": "r²SCAN+rVV10", "program": "dft"}, "notes": ["A learned potential took the relaxation's first steps, and DFT finished it. No distortion of lower symmetry was looked for, except any that an order of spins or orbitals brings, so the crystal may be unstable against one.", "The values with spin–orbit coupling rest on a further run, with no atom moved. All the others leave it out.", "The hull is built from a list of measured and predicted phases of these elements, in the same method. Most of those were relaxed by a learned potential and then loosely by DFT, which in a few left the potential's cell as it was.", "In our tests the cohesive energies of 22 transition metals missed by 0.4 eV per atom on average, and a compound carries its elements' errors in proportion.", "A label such as Cs1 counts that element's sites, in the structure's order.", "The formation energy is relative to bcc Cs, bcc Rb, fcc Au and rhombohedral Sb.", "Our list of phases has no other structure of this formula, so none was compared.", "Without spin–orbit coupling, a narrow gap in r²SCAN+rVV10 of a compound of Sb, Te, Hg or Tl can be too wide as well as too narrow."], "caution": "Some of these results are doubtful; see the notes after them.", "values": {"formation_energy_eV_per_atom": -0.609, "energy_above_hull_meV_per_atom": 4, "cohesive_energy_eV_per_atom": 2.66, "band_gap_eV": 1.17, "gap_is_direct": false, "least_direct_gap_eV": 1.35, "density_g_per_cm3": 5.85, "volume_Å3_per_atom": 39.81, "magnetic_order": "none", "formation_energy_with_spin_orbit_eV_per_atom": -0.602, "band_gap_with_spin_orbit_eV": 1.1, "least_direct_gap_with_spin_orbit_eV": 1.28, "dimensions_of_bonding": 3, "is_polar": true, "nearest_neighbours_Å": {"Au–Sb": 2.65, "Rb–Au": 3.61, "Cs–Au": 3.67}, "neighbours": {"Cs1": "4 Au (2 at 3.67 and 2 at 4.12 Å), 5 Cs (1 at 3.83, 3 at 4.09 and 1 at 4.71 Å), 4 Sb (1 at 3.89, 1 at 4.03 and 2 at 4.26 Å) and 2 Rb at 4.52 Å [1 more Sb at 4.84 Å]", "Cs2": "2 Au at 3.69 Å, 4 Sb (1 at 3.77, 1 at 3.80 and 2 at 3.89 Å), 5 Cs at 3.83 to 4.71 Å and 2 Rb at 4.31 Å [2 more Au at 4.70 Å]", "Cs3": "4 Au (2 at 3.70 and 2 at 4.03 Å), 3 Rb (1 at 3.78, 1 at 4.14 and 1 at 4.71 Å), 4 Sb (1 at 3.92, 1 at 4.05 and 2 at 4.23 Å) and 4 Cs (2 at 4.09 and 2 at 4.53 Å) [1 more Sb at 4.78 Å]", "Rb": "2 Au at 3.61 Å, 4 Sb (1 at 3.78, 1 at 3.81 and 2 at 3.88 Å) and 7 Cs at 3.78 to 4.71 Å", "Au": "2 Sb at 2.65 Å (177° apart), 2 Au at 3.51 and 3.52 Å, 1 Rb at 3.61 Å and 5 Cs at 3.67 to 4.12 Å", "Sb1 and Sb2": "2 Au at 2.65 Å (83° apart), 6 Cs at 3.77 to 4.26 Å and 2 Rb at 3.78 to 3.88 Å [1 more Cs at 4.78 to 4.84 Å]"}, "lowest_mixture_of_other_formulas": [{"formula": "Cs2AuSb", "space_group": "Cmcm", "share_of_atoms": 0.5, "formation_energy_eV_per_atom": -0.622, "structure_is_by_analogy": true}, {"formula": "CsRbAuSb", "space_group": "P2_1/m", "share_of_atoms": 0.5, "formation_energy_eV_per_atom": -0.604, "structure_is_from": "OQMD"}], "energy_above_that_mixture_meV_per_atom": 4}, "structure": {"cell": {"a": 6.608, "b": 7.033, "c": 7.309, "beta": 110.34}, "sites": [["Cs", "1a", 0, 0, 0], ["Cs", "1a", 0.3536, 0, 0.6812], ["Cs", "1b", 0.0435, 0.5, 0.296], ["Rb", "1b", 0.6979, 0.5, 0.6141], ["Au", "2c", 0.5188, 0.2504, 0.1542], ["Sb", "1a", 0.7533, 0, 0.4118], ["Sb", "1b", 0.3002, 0.5, 0.8862]], "relaxed_in": "r²SCAN+rVV10", "before_relaxation": {"source": "a calculated one from the Open Quantum Materials Database", "space_group": "Pm", "cell": {"a": 6.965, "b": 7.105, "c": 7.092, "beta": 109.46}, "sites": [["Cs", "1a", 0, 0, 0], ["Cs", "1a", 0.3398, 0, 0.6646], ["Cs", "1b", 0.0091, 0.5, 0.3246], ["Rb", "1b", 0.6711, 0.5, 0.6575], ["Au", "2c", 0.5036, 0.2504, 0.1676], ["Sb", "1a", 0.7506, 0, 0.4149], ["Sb", "1b", 0.2664, 0.5, 0.91]]}}, "notes_on_the_results": {"notes": ["The crystal's relaxation moved far from the starting structure.", "No moments survive from a start with parallel spins.", "The band gap is indirect, from Γ to the zone-boundary point k = (0, 0, 0.5). The least direct gap lies at Γ. Here k is in the reciprocal axes of the conventional cell."], "on_the_method": {"known_error": "On compounds with a large volume per atom in our tests, it missed measured formation enthalpies by 0.06 eV per atom and volumes by 1.7% on average. Its competing phases and elements may have used any of our builds. Put on one zero, their energies agreed within 0.13 meV per atom in nine of ten, but about one magnetic run in fifty ended in another state."}}, "run_times": {"relaxation_and_ground_state": ["The learned potential PET-MAD, first guess at the structure, which DFT may not use (8 atoms): 21 s on 4 vCPUs (AMD EPYC).", "r²SCAN+rVV10 single point, 2 runs (8 atoms): 12 s (3×3×3 k-mesh) and 30 s (36 k-points, spin-polarised) on 4 vCPUs (Intel Xeon).", "r²SCAN+rVV10 relaxation, 2 runs (8 atoms): 26 s (36 k-points, 7 steps) and 29 s (120 k-points, 3 steps) on 16 vCPUs (Intel Xeon).", "r²SCAN+rVV10 single point with band energies (8 atoms, 36 k-points, bands at 93 k-points): 21 s on 16 vCPUs (Intel Xeon).", "r²SCAN+rVV10 single point with band energies, 2 runs (8 atoms, 36 k-points): 23 s (bands at 11 k-points) and 31 s (bands at 28 k-points) on 4 vCPUs (Intel Xeon).", "r²SCAN+rVV10+SOC single point with band energies (8 atoms, 3×3×3 k-mesh, bands at 13 k-points): 13 s on 16 vCPUs (Intel Xeon).", "Together these used 32 vCPU-minutes."]}}